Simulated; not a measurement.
{"formula": "Cu7GaSi2", "space_group": "I4/mmm", "property": "Bader charges", "method": {"name": "r²SCAN, with Bader's analysis of the density", "program": "our DFT code", "known_error": "In our tests on over 100 crystals, our DFT code's and VASP's mean charges of an element differed by 0.01 e in the median, and by about 0.3 e at most, in perchlorates, where our DFT code's match a calculation with all the electrons."}, "notes": ["Sites are numbered by element in the order of the structure's list, and are given only where an element's atoms differ by 0.05 e or more.", "A Bader charge is not an oxidation state: in a salt it's usually smaller, and in an alloy it also counts how the atoms share the space.", "Our own script averages the atoms' charges, and gives any maximum of the density on a bond between two like atoms of a non-metal or metalloid to those atoms.", "Electrons between the atoms, as in an electride, count as an atom's unless the density has a maximum there."], "values": {"mean_charges_e": {"Cu": -0.06, "Ga": 0.19, "Si": 0.11}, "charges_of_unlike_sites_e": {"Cu1": 0.03, "Cu2": 0.0, "Cu3": -0.11}, "mean_basin_volumes_Å3": {"Cu": 12.8, "Ga": 13.6, "Si": 13.8}}, "structure": {"cell": {"a": 3.975, "c": 16.596}, "sites": [["Cu", "2a", 0, 0, 0], ["Cu", "4d", 0, 0.5, 0.25], ["Cu", "8g", 0, 0.5, 0.0941], ["Ga", "2b", 0, 0, 0.5], ["Si", "4e", 0, 0, 0.1694]], "relaxed_in": "r²SCAN", "starting_structure": "a calculated one from the Alexandria database"}, "ground_state": {"method": "r²SCAN", "program": "our DFT code", "energy_above_hull_meV_per_atom": 75, "magnetic_order": "none"}, "run_times": {"this_property": ["Our DFT code, r²SCAN single point with Bader charges (10 atoms, 675 k-points): 32 s on 4 vCPUs (AMD EPYC)."]}}